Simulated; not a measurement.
{"formula": "NpBPO", "space_group": "Pmc2_1", "property": "plasma frequency and Fermi velocity", "method": {"name": "r²SCAN", "program": "The DFT code and BoltzTraP2 26.3.1", "known_error": "In our tests on 28 metals, its plasma frequencies missed the measured ones by 13% in the median and were mostly too high, most of all in the magnets Fe and FeSn, at 1.7 and 2.6 times the measured."}, "notes": ["BoltzTraP2 interpolated the bands from 1243 irreducible k-points. The sums over the Fermi surface are at 300 K, without spin–orbit coupling. The plasma frequency is Drude's, unscreened. All electrons are taken to have one mean free path λ, which isn't calculated. Correlations that make electrons heavier are left out.", "In reality an actinide's 5f bands are much changed by spin–orbit coupling and by correlation, which are left out, so these figures are only a rough guide wherever those bands reach the Fermi level.", "These are the figures of the magnetic order that is given, and can change much with that order.", "The remaining notes are on the crystal's structure and ground state.", "A partly filled 5f shell has several states in r²SCAN, and a calculation can end in one that is up to 0.1 eV per atom above the lowest, with another gap and another ranking of the magnetic orders. In our tests, r²SCAN's volumes for metals with moments on uranium, plutonium or americium ran from 6% too small to 15% too large. An order of the 5f electrons can distort a crystal far more here than it really does: in our tests it strained a cubic one by 3.5%.", "The ground state's moments on neptunium are the spins alone, without the orbital moments that spin–orbit coupling brings. The real moments on neptunium, and their order, may be quite different, and in many such metals they vanish.", "DFT can miss strong correlation in the 5f bands of neptunium, so the real states at the Fermi level may be quite different.", "r²SCAN can give a metal moments that are too large, or that the real one lacks, and can choose the wrong order."], "caution": "Some of these results are doubtful; see the notes after them.", "values": {"plasma_frequency_eV": 0.6, "rms_fermi_velocity_1e5_m_per_s": 1.49, "resistivity_times_mean_free_path_1e-16_ohm_m2": 233, "lowest_plasma_frequency_eV": 0.4, "highest_plasma_frequency_eV": 0.8, "resistivity_times_mean_free_path_along_best_axis_1e-16_ohm_m2": 137, "resistivity_times_mean_free_path_along_worst_axis_1e-16_ohm_m2": 367}, "structure": {"cell": {"a": 3.284, "b": 7.024, "c": 5.806}, "sites": [["Np", "2a", 0, 0.2371, 0], ["B", "2b", 0.5, 0.3337, 0.4478], ["P", "2a", 0, 0.1847, 0.4896], ["O", "2b", 0.5, 0.4718, 0.9384]], "relaxed_in": "r²SCAN", "starting_structure": "a calculated one from the Open Quantum Materials Database"}, "ground_state": {"method": "r²SCAN", "program": "dft", "energy_above_hull_meV_per_atom": 522, "magnetic_order": "antiferromagnetic"}, "notes_on_the_results": {"notes": ["The plasma frequency is 0.80 eV along c, 0.53 along a and 0.40 along b, with a root mean square of 0.60. On their own k-mesh, these sums have 0.10 states per eV and atom at the Fermi level.", "The resistivity times λ is 137 × 10⁻¹⁶ Ω m² along c, 350 along a and 367 along b, with a harmonic mean of 233.", "In this method it has few carriers, whose number rests on a slight overlap of the bands, so these figures are only rough.", "The remaining notes are on the crystal's structure and ground state.", "In its magnetic order, a distortion shifts atoms by up to 0.03 Å, which is averaged out in the structure that is given.", "The ground state's bands, in r²SCAN, touch or overlap only slightly, and that functional can close a real gap."]}, "run_times": {"this_property": ["r²SCAN single point with band energies, 11 runs (32 atoms, 168 k-points, spin-polarised): from 13 min (bands at 186 k-points) to 40 min (bands at 320 k-points) on 16 vCPUs (Intel Xeon), summing to 4.8 h.", "BoltzTraP2, band interpolation and Boltzmann transport, 5 runs (32 atoms, 10 bands): from 2 s (81 irreducible k-points) to 10 s (1,243 irreducible k-points) on 4 vCPUs (AMD EPYC), summing to 22 s.", "Together these used 76 vCPU-hours."]}}